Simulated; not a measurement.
{"formula": "MgZnO2", "space_group": "R-3m", "property": "point defect", "of": {"defect": "Al on Mg's site"}, "method": {"name": "r²SCAN supercell at one k-point, searched from several starting structures in PBEsol, corrected for its size, and set against HSE06's band edges", "program": "VASP 6.6.1, with our DFT code for the band edges and the permittivity, and pydefect 0.10.1 for the correction", "known_error": "Twenty donors' levels were 0.15 eV from measured ones on average, but the seven deeper than 0.1 eV were 0.4 off and the worst 1.4; formation energies were 0.5 eV off for Schottky and Frenkel pairs, nearly all in halides, and a like calculation of neutral oxygen vacancies was 0.8 eV off."}, "notes": ["Charges from +1 to −1 were calculated, in a supercell of 80 atoms whose images lie 9.9 Å apart. There, at one mean-value k-point, away from Γ, VASP relaxed nine defect structures with PBEsol, and then, with r²SCAN, the best at each charge that the defect held. A relaxation stops, often at its first step in the second functional, once it is predicted to gain under 4 meV more in the first or 8 meV in the second, and that gain is counted. One that runs out of steps may have up to 50 meV left. The size correction (after Kumagai and Oba) uses a static permittivity of 14.0 to 16.5 by axis.", "The remaining notes are on the crystal's structure and ground state.", "The gap in r²SCAN is typically 20 to 30% too narrow, by our tests."], "caution": "Some of these results are doubtful; see the notes after them.", "values": {"host_band_gap_eV": 4.47, "stable_charges": [1, 0], "transition_levels": [{"charges": "+1/0", "above_valence_band_eV": 4.45, "below_conduction_band_eV": 0.02, "kind": "shallow donor"}], "formation_energy_with_fermi_level_at_valence_band_top_eV": {"+1": -2.51, "0": 1.94}, "formation_energy_with_fermi_level_in_mid_gap_eV": -0.27, "growth_for_these_energies": {"favours_the_defect": "most", "chemical_potentials_from_elements_at_0_K_eV": {"Al": -3.59, "Mg": -2.67}, "in_equilibrium_with": ["the phases into which the crystal would decompose, in its place", "elemental Zn", "solid MgO from the Materials Project", "solid ZnO from the Materials Project", "solid ZnAl₂O₄ from the Materials Project"]}}, "structure": {"cell": {"a": 3.001, "c": 14.626}, "sites": [["Mg", "3a", 0, 0, 0], ["Zn", "3b", 0, 0, 0.5], ["O", "6c", 0, 0, 0.2523]], "relaxed_in": "r²SCAN", "starting_structure": "a calculated one from the Alexandria database"}, "ground_state": {"method": "r²SCAN", "program": "our DFT code", "energy_above_hull_meV_per_atom": 50, "magnetic_order": "none"}, "notes_on_the_results": {"notes": ["Aligned by the mean electrostatic potential, HSE06's valence-band top lies 0.92 eV below r²SCAN's, and its conduction-band bottom 0.19 eV above r²SCAN's, whose gap is 3.36 eV with the supercell's settings. Unless it is said below, a deep level stays put while those edges move, so its depth changes by that edge's shift.", "The level (+1/0) is shallow: no deeper state of its electron was found by a search that began in PBEsol, and a hydrogen-like model with a calculated band mass of 0.3 free-electron masses binds it by roughly 0.017 eV.", "At a charge of +1, it has 6 O at 1.96 Å, where Mg had 6 O at 2.10 Å.", "These energies put the crystal 50 meV per atom above its competing phases of other formulas, so it is taken as level with them, which narrows the chemical potentials' range or fixes them.", "At a charge of −1 the extra electrons spread widely from each of the search's usual starting structures that settled in PBEsol, whose conduction band lies too low. So three distorted starting structures were relaxed again at a k-point where that band lies 1.14 eV higher. None gave a settled structure with those electrons localised in the gap. A DX centre isn't ruled out.", "O₂ is taken as no richer than at 1000 K and 1 bar, and all else is at 0 K. With the Fermi level less than 2.51 eV above the valence-band top its energy is below zero, so it would form until it had pushed the Fermi level back. No growth is in equilibrium with so unstable a crystal. Its own atoms' chemical potentials are on average 0.05 eV higher than those that are used, and one element's may be many times that, which would shift the formation energies, but not the levels.", "Only the nearest neighbours are listed, so longer bonds may be left out. HSE06 often makes so wide a gap too narrow, by a few tenths of an eV or, in the widest, by over 2 eV, so levels may lie further from one edge or both than is given, and one just inside the true gap may be missed. The edges' error also passes into the formation energies of charged states, and of those with a shallow or localised carrier."]}, "run_times": {"this_property": ["Our DFT code, r²SCAN single point (4 atoms, 256 k-points): 5 s on 4 vCPUs (AMD EPYC).", "Our DFT code, HSE06 single point with band energies (4 atoms, 196 k-points, bands at 2 k-points): 9 s on 16 vCPUs (AMD EPYC).", "Our DFT code, r²SCAN single point with band energies (4 atoms, 500 k-points, bands at 4 k-points): 3 s on 4 vCPUs (AMD EPYC).", "Our DFT code, r²SCAN DFPT Γ-point phonons, permittivity and Born charges with their ground state (4 atoms, 256 k-points, further k-points of its own for the field's response): 10 s on 4 vCPUs (AMD EPYC).", "pydefect, finite-size charge corrections, 8 runs: 2 s each on 4 vCPUs (Intel Xeon), summing to 16 s.", "Its runs, timed or not, include those on the perfect crystal, and any on an element, but not those behind its hull of competing phases."]}}